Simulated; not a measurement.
{"formula": "TlAgPuBr5", "space_group": "C2/c", "property": "Bader charges", "method": {"name": "r²SCAN+U (U = 1 eV on Pu), with Bader's analysis of the density", "program": "our DFT code", "known_error": "In our tests on over 100 crystals, our DFT code's and VASP's mean charges of an element differed by 0.01 e in the median, and by about 0.3 e at most, in perchlorates, where our DFT code's match a calculation with all the electrons."}, "notes": ["Sites are numbered by element in the order of the structure's list, and are given only where an element's atoms differ by 0.05 e or more.", "A Bader charge is not an oxidation state: in a salt it's usually smaller, and in an alloy it also counts how the atoms share the space.", "Our own script averages the atoms' charges, and gives any maximum of the density on a bond between two like atoms of a non-metal or metalloid to those atoms.", "The values leave out spin–orbit coupling.", "The remaining notes are on the crystal's structure and ground state.", "With spin–orbit coupling a gap in r²SCAN+U is usually too narrow, so it needn't be nearer the real one than the gap without.", "r²SCAN+U can choose the wrong magnetic order, or give one to a crystal that really has none."], "caution": "The crystal's structure or ground state is in some doubt; see the notes after the results.", "structure": {"cell": {"a": 9.167, "b": 12.651, "c": 10.484, "beta": 109.76}, "sites": [["Tl", "4e", 0, 0.3727, 0.25], ["Ag", "4e", 0, 0.6746, 0.25], ["Pu", "4a", 0, 0, 0], ["Br", "4e", 0, 0.1007, 0.25], ["Br", "8f", 0.1348, 0.1961, 0.6183], ["Br", "8f", 0.188, 0.4317, 0.9663]], "relaxed_in": "r²SCAN+U (U = 1 eV on Pu)", "starting_structure": "a calculated one from the Alexandria database"}, "values": {"mean_charges_e": {"Tl": 0.75, "Ag": 0.51, "Pu": 1.95, "Br": -0.64}, "charges_of_unlike_sites_e": {"Br1": -0.68, "Br2": -0.63, "Br3": -0.63}, "mean_basin_volumes_Å3": {"Tl": 35.1, "Ag": 24.8, "Pu": 21.8, "Br": 40.2}}, "ground_state": {"method": "r²SCAN+U", "program": "our DFT code", "energy_above_hull_meV_per_atom": 44, "magnetic_order": "ferromagnetic", "kind_of_order_is_decided_in_this_method": false}, "notes_on_the_results": {"notes": ["The remaining notes are on the crystal's structure and ground state.", "The ground state's moments on plutonium are the spins alone, without the orbital moments that spin–orbit coupling brings. The real moments on plutonium, and their order, may be quite different, or they may vanish.", "The magnetic order is undecided, since the lowest states are too close to rank with confidence."]}, "run_times": {"this_property": ["Our DFT code, r²SCAN+U single point with Bader charges (16 atoms, 96 k-points, spin-polarised): 2.9 min on 16 vCPUs (Intel Xeon)."]}}